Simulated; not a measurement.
{"formula": "Ca2RuSbO6", "space_group": "P2_1/c", "property": "lattice thermal conductivity", "of": {"temperature_K": 300}, "method": {"name": "the phonons' Boltzmann equation with three-phonon, four-phonon and isotope scattering but none by spins, and wave-like tunnelling between branches, on forces from r²SCAN", "program": "The DFT code, phono3py 4.13 and FourPhonon 1.3, with our own scripts for the force constants", "known_error": "In our test of r²SCAN near 300 K on 44 crystals that are bonded in three dimensions, it lay typically 13% above single crystals' measured values and 50% above polycrystals', and one in ten was off by a factor of 2. None of those was a metal or a magnet, or held hydrogen."}, "notes": ["The crystal is taken as perfectly ordered, and any mixing of its elements on one kind of site, as in a solid solution, would usually lower the conductivity, and greatly if their masses differ widely.", "The conductivity is a mean over directions, for the perfect lattice as it is at 0 K, whether or not that survives to this temperature.", "The force constants were fitted to the forces in 36 randomly displaced supercells, with Born charges found by perturbation theory with PBEsol+U, on the crystal as relaxed in that, with a U of 3.5 eV on Ru.", "The forces are those of the antiferromagnetic state that was calculated, at 0 K. Heat that the spins carry is left out, and so is their scattering of phonons. That scattering would lower the lattice's part, above all where the spins are disordered. In our test at 300 K, MnF₂, MnO and MnTe, and NiO and Fe₂O₃ with a U, came out at 0.7 to 1.4 times their measured conductivities, but Cr₂O₃ at 3.4 times.", "The strongest bonds set the cubic forces' share, which says little of a loosely held atom.", "The carriers' medians are weighted by the heat that each mode carries, and that of the free path needn't be the product of the other two. These medians follow whichever modes still carry the heat, so more scattering can raise them.", "Branches are counted from the lowest at each wavevector.", "The phonons' mesh has 315 wavevectors, and a listed mode's share of the heat is that of all its equivalent wavevectors together. The modes nearest Γ also stand for the longer waves that the mesh misses, so their shares, and those of the lowest frequencies, depend on the mesh.", "Tunnelling between branches is in the conductivity, and is left out of the shares of the heat and of the medians.", "An element's sites are numbered in the order in which the structure lists them.", "The heat capacity and the diffusivity too are the vibrations' alone.", "Wavevectors q are in the reciprocal axes of the conventional cell.", "The values leave out spin–orbit coupling.", "The remaining notes are on the crystal's structure and ground state.", "The magnetic orders were compared without spin–orbit coupling, which is strong on Ru, and can change which is lowest.", "r²SCAN can choose the wrong magnetic order, or give one to a crystal that really has none."], "caution": "Some of these results are doubtful; see the notes after them.", "values": {"conductivity_W_per_m_K": 6.8, "conductivity_by_axis_W_per_m_K": {"a": 6.5, "b": 6.7, "c": 6.1}, "principal_conductivities_W_per_m_K": [5.8, 6.7, 7.7], "isotopically_pure_conductivity_W_per_m_K": 6.8, "conductivity_in_100_nm_grains_W_per_m_K": 4.7, "conductivity_by_axis_within_one_100_nm_grain_W_per_m_K": {"a": 4.6, "b": 4.7, "c": 4.3}, "frequency_below_which_heat_is_carried_in_100_nm_grains_cm-1": {"50%": 94, "90%": 246}, "percent_of_heat_by_the_lowest_three_branches_in_100_nm_grains": 62, "lattice_thermal_diffusivity_mm2_per_s": 2.5, "isochoric_heat_capacity_MJ_per_m3_K": 2.75, "heat_carriers": {"median_free_path_nm": 34, "median_speed_km_per_s": 3.5, "median_lifetime_ps": 8.2, "percent_of_heat_capacity_that_carries_half_the_heat": 0.73}, "frequency_below_which_heat_is_carried_cm-1": {"50%": 81, "90%": 206}, "percent_of_heat_by_frequency_cm-1": {"0 to 50": 20, "50 to 100": 46, "100 to 150": 18, "150 to 200": 5, "200 to 250": 4, "250 to 300": 2, "over 300": 4}, "percent_of_heat_by_branch": {"1": 21, "2": 23, "3": 28, "4": 5, "5": 4, "6": 1, "7 to 60": 18}, "modes_that_carry_the_most_heat": [{"branch": 3, "at": "q = (0, 1/7, 0)", "equivalent_wavevectors": 2, "frequency_cm-1": 59, "speed_km_per_s": 6.9, "lifetime_ps": 26, "percent_of_heat": 4.3}, {"branch": 3, "at": "q = (1/9, 0, 0)", "equivalent_wavevectors": 2, "frequency_cm-1": 56, "speed_km_per_s": 6.7, "lifetime_ps": 27, "percent_of_heat": 3.7}, {"branch": 3, "at": "q = (0, 1/7, 1/5)", "equivalent_wavevectors": 4, "frequency_cm-1": 85, "speed_km_per_s": 6.7, "lifetime_ps": 13, "percent_of_heat": 3.2}, {"branch": 2, "at": "q = (1/9, 0, 0)", "equivalent_wavevectors": 2, "frequency_cm-1": 34, "speed_km_per_s": 4.0, "lifetime_ps": 59, "percent_of_heat": 2.9}, {"branch": 3, "at": "q = (1/9, 1/7, 0)", "equivalent_wavevectors": 4, "frequency_cm-1": 83, "speed_km_per_s": 6.7, "lifetime_ps": 10, "percent_of_heat": 2.5}, {"branch": 3, "at": "q = (1/9, 0, −1/5)", "equivalent_wavevectors": 2, "frequency_cm-1": 51, "speed_km_per_s": 6.3, "lifetime_ps": 20, "percent_of_heat": 2.4}, {"branch": 3, "at": "q = (0, 0, 1/5)", "equivalent_wavevectors": 2, "frequency_cm-1": 62, "speed_km_per_s": 7.0, "lifetime_ps": 15, "percent_of_heat": 2.4}, {"branch": 3, "at": "q = (1/9, 1/7, −1/5)", "equivalent_wavevectors": 4, "frequency_cm-1": 80, "speed_km_per_s": 6.6, "lifetime_ps": 9.0, "percent_of_heat": 2.2}], "heat_capacity_weighted_anharmonic_linewidth_percent_of_frequency": 1.7, "cubic_forces_at_classical_thermal_displacements_percent_of_harmonic": 17, "four_phonon_percent_of_heat_carrying_phonons_scattering": 10, "tunnelling_percent_of_conductivity": 8}, "structure": {"cell": {"a": 5.408, "b": 5.673, "c": 9.338, "beta": 124.3}, "sites": [["Ca", "4e", 0.232, 0.0574, 0.7503], ["Ru", "2a", 0, 0, 0], ["Sb", "2d", 0.5, 0, 0.5], ["O", "4e", 0.152, 0.1901, 0.4503], ["O", "4e", 0.2553, 0.706, 0.4474], ["O", "4e", 0.3544, 0.0382, 0.2516]], "relaxed_in": "r²SCAN", "starting_structure": "a calculated one from the Alexandria database"}, "ground_state": {"method": "r²SCAN", "program": "dft", "energy_above_hull_meV_per_atom": 62, "magnetic_order": "antiferromagnetic"}, "notes_on_the_results": {"notes": ["Those differ slightly, which adds to the error of any difference between the runs, and can by itself fail a check.", "The direction of the lowest principal value lies 20° from c.", "The conductivity would be 12% higher without four-phonon scattering, and unchanged in the relaxation-time approximation.", "Our own correction for the longest sound waves, which phono3py's mesh samples poorly, gives 16% of the conductivity.", "The grains' walls are taken to scatter every phonon. The conductivity in grains includes 0.52 W/(m K) of tunnelling, which was calculated again with the walls' scattering added to the modes' widths. The values by axis within one grain include tunnelling.", "Tunnelling isn't calculated again for the mean values without four-phonon scattering and with one isotope of each element, but is held at 0.52 W/(m K).", "By the fitted force constants, the lowest optical mode at Γ is 113 cm⁻¹, moving the atoms mostly along a, with 40% of its kinetic energy on Sb, 26% on O (14% on O1 and 11% on O2), 18% on Ca and 16% on Ru; and the lowest mode of the waves that double the cell, at q = (0, 0, 1/2), is 75 cm⁻¹, moving the atoms mostly along a, with 34% of its kinetic energy on Sb, 24% on O, 23% on Ru and 19% on Ca. A mode can be low because its atoms are heavy, so these shares needn't show which atom is held most loosely.", "A separate calculation of its harmonic spectrum, by frozen waves, found no imaginary mode at its own wavevectors.", "The remaining notes are on the crystal's structure and ground state.", "Without a U, the gap in r²SCAN of a compound with moments on an open d shell can be several times too narrow."]}, "run_times": {"this_property": ["Drawing of randomly displaced supercells: 3 s on 4 vCPUs (AMD EPYC).", "r²SCAN single point, 39 runs (spin-polarised): from 93 s (120 atoms, 2×2×2 k-mesh) to 20 min (200 atoms, 9 k-points) on 16 vCPUs, summing to 4.3 h.", "r²SCAN single point (200 atoms, 2×2×2 k-mesh, spin-polarised): 22 min on 32 vCPUs (Intel Xeon).", "PBEsol+U single point, 3 runs (40 atoms, spin-polarised): from 24 s (24 k-points) to 64 s (96 k-points) on 16 vCPUs (Intel Xeon), summing to 2.0 min.", "PBEsol+U search for the lowest filling of the orbitals (40 atoms, 9 k-points, spin-polarised, light settings): 3.8 min on 4 vCPUs (Intel Xeon).", "PBEsol+U relaxation (40 atoms, 24 k-points, spin-polarised, 6 steps): 29 s on 16 vCPUs (Intel Xeon).", "PBEsol+U single point with band energies, 3 runs (40 atoms, 96 k-points, spin-polarised): from 24 s (bands at 10 k-points) to 94 s (bands at 63 k-points) on 16 vCPUs, summing to 3.1 min.", "PBEsol+U DFPT permittivity and Born charges with their ground state (40 atoms, 32 k-points, further k-points of its own for the field's response, spin-polarised): 2.1 min on 16 vCPUs (AMD EPYC).", "phono3py and FourPhonon, phonon Boltzmann transport with three-phonon scattering and randomly sampled four-phonon processes, after a fit of force constants to given forces (20 atoms, 315 three-phonon q-points): 7.6 min on 16 vCPUs (AMD EPYC).", "Together these used 85 vCPU-hours."]}}